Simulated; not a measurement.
{"formula": "Li3BO3", "space_group": "P2_1/c", "property": "Seebeck coefficient against doping and temperature", "of": {"carriers": "holes"}, "method": {"name": "Boltzmann equation at a constant relaxation time, on r²SCAN's bands with spin–orbit coupling", "program": "The DFT code and BoltzTraP2 26.3.1", "known_error": "In our only tests with gaps over 1 eV in r²SCAN, on three oxides and TiCoSb, whose gaps reach 2.2 eV, it fell short of all 14 measured coefficients, typically by a third. Our checks add no k-points between the lines that a note describes, so a value can occasionally be off by several times what they show, above all where many bands cross near an edge, as in a supercell."}, "notes": ["Each mass is that of one parabolic band with as many holes and the same conductivity or Seebeck coefficient.", "The values without an axis are for grains of all orientations side by side. In so low a symmetry the axes are the conductivity's principal ones, which are found anew at each doping and temperature.", "While one sign of carrier conducts, the coefficient depends on how the relaxation time changes with energy, and not on its length. The second set of values has scattering in proportion to the density of states, which in doped crystals missed measurements by more, nearly always falling short, and sometimes had the wrong sign.", "Doping only moves the Fermi level in the static crystal's bands, which is crude at 10²¹ per cm³. Phonon drag and polarons are left out, and whether the crystal can be so doped or so heated isn't calculated.", "The remaining notes are on the crystal's structure and ground state.", "The gap in r²SCAN is typically 20 to 30% too narrow, by our tests."], "caution": "Some of these results are doubtful; see the notes after them.", "structure": {"cell": {"a": 3.24, "b": 9.143, "c": 8.272, "beta": 101}, "sites": [["Li", "4e", 0.0087, 0.2324, 0.4826], ["Li", "4e", 0.2239, 0.0231, 0.8879], ["Li", "4e", 0.4076, 0.5729, 0.8671], ["B", "4e", 0.302, 0.1861, 0.2458], ["O", "4e", 0.1363, 0.1736, 0.7215], ["O", "4e", 0.2725, 0.0935, 0.1118], ["O", "4e", 0.4728, 0.1375, 0.4015]], "relaxed_in": "r²SCAN", "starting_structure": "a measured one from the Crystallography Open Database"}, "values": {"net_doping_per_cm3": [1e+18, 1e+19, 1e+20, 1e+21], "seebeck_coefficient_microvolt_per_K": {"300 K": [709, 511, 314, 128], "600 K": [780, 582, 384, 189], "900 K": [817, 618, 420, 222]}, "seebeck_coefficient_with_scattering_by_density_of_states_microvolt_per_K": {"300 K": [671, 472, 275, 86], "600 K": [737, 538, 340, 144], "900 K": [777, 579, 381, 182]}, "seebeck_coefficient_by_axis_microvolt_per_K": {"best conducting": {"300 K": [707, 509, 312, 125], "600 K": [780, 582, 384, 190], "900 K": [820, 622, 423, 226]}, "second": {"300 K": [705, 507, 310, 125], "600 K": [773, 575, 377, 181], "900 K": [807, 609, 410, 212]}, "third": {"300 K": [738, 539, 342, 151], "600 K": [803, 605, 407, 209], "900 K": [831, 633, 434, 235]}}, "conductivity_over_relaxation_time_1e18_per_ohm_m_s": {"300 K": [0.0062, 0.062, 0.62, 5.6], "600 K": [0.0044, 0.044, 0.43, 3.9], "900 K": [0.003, 0.03, 0.3, 2.8]}, "conductivity_over_relaxation_time_by_axis_1e18_per_ohm_m_s": {"best conducting": {"300 K": [0.0095, 0.095, 0.94, 8.5], "600 K": [0.0066, 0.066, 0.66, 5.9], "900 K": [0.0046, 0.046, 0.46, 4.2]}, "second": {"300 K": [0.0074, 0.073, 0.73, 6.4], "600 K": [0.005, 0.05, 0.49, 4.4], "900 K": [0.0033, 0.033, 0.33, 3.0]}, "third": {"300 K": [0.0017, 0.017, 0.18, 1.8], "600 K": [0.0015, 0.015, 0.15, 1.4], "900 K": [0.0011, 0.011, 0.11, 1.1]}}, "fermi_level_below_the_valence_band_top_eV": {"300 K": [-0.16, -0.1, -0.03, 0.04], "600 K": [-0.37, -0.25, -0.13, 0.0], "900 K": [-0.61, -0.43, -0.25, -0.06]}, "conductivity_mass_in_electron_masses": {"300 K": [4.5, 4.5, 4.6, 5.1], "600 K": [6.4, 6.5, 6.5, 7.2], "900 K": [9.3, 9.3, 9.4, 10]}, "seebeck_mass_in_electron_masses": {"300 K": [5.3, 5.3, 5.3, 4.9], "600 K": [4.6, 4.6, 4.6, 4.4], "900 K": [4.1, 4.1, 4.1, 3.9]}, "highest_power_factor_over_relaxation_time_1e10_W_per_m_K2_s": {"300 K": 9.7, "600 K": 14, "900 K": 14}, "doping_at_that_power_factor_per_cm3": {"300 K": 6e+20, "600 K": 1e+21, "900 K": 1e+21}, "seebeck_coefficient_at_that_power_factor_microvolt_per_K": {"300 K": 166, "600 K": 189, "900 K": 222}, "gap_of_these_bands_eV": 6.13}, "ground_state": {"method": "r²SCAN", "program": "dft", "energy_above_hull_meV_per_atom": 0, "magnetic_order": "none"}, "notes_on_the_results": {"notes": ["The bands have a gap of 6.13 eV, against a gap of 6.13 eV without spin–orbit coupling.", "Within 0.3 eV of their top, the valence bands have maxima at Γ (one valley) and at a point near k = (0.29, 0, −0.02) (2 valleys, 0.26 eV lower). Here k is in the reciprocal axes of the conventional cell. Valleys with a barrier of under 15 meV between them count as one. Where two bands cross, the interpolation can make the crossing look like a valley.", "The sums count the calculated bands' states within 1.2 eV of the band edges, with BoltzTraP2's limit on the Fermi function's argument (fd._FD_XMAX) set to 60. For the second set, our script finds the mean squared velocity at each energy in bins of 0.005 meV, on up to eight randomly shifted k-meshes.", "BoltzTraP2 interpolated the bands from 447 k-points that symmetry leaves distinct, and misses further points near the edges by about 1 meV. The crystal's lattice planes lie up to 9.1 Å apart, so each k-point near a band edge was put on a line of 12 across the zone, at right angles to those planes. As a check, the sums were repeated with lines of half as many, and with a Fourier series that is smoother from one line to the next, each time with other random shifts. That changes the given tables of Seebeck coefficients and conductivities by 4% or less, with a coefficient's size taken as at least 86 μV/K and at most 500.", "The highest power factor is sought among the dopings of 10¹⁷ to 10²¹ per cm³ that give the coefficient the carriers' own sign, and leave the Fermi level within 0.5 eV of the gap. At 600 and 900 K it is still rising at one of those limits."]}, "run_times": {"this_property": ["r²SCAN+SOC single point with band energies, 3 runs (28 atoms, 48 k-points): from 16 s (bands at 34 k-points) to 47 s (bands at 78 k-points) on 16 vCPUs (Intel Xeon), summing to 86 s.", "r²SCAN+SOC single point with band energies, 2 runs (28 atoms, 48 k-points): 77 s (bands at 155 k-points) and 91 s (bands at 156 k-points) on 16 vCPUs (Intel Xeon).", "BoltzTraP2, band interpolation and Boltzmann transport, 3 runs (28 atoms, 18 bands): from 28 s (447 irreducible k-points) to 32 s (277 irreducible k-points) on 4 vCPUs (AMD EPYC), summing to 90 s.", "BoltzTraP2, band interpolation and search for valleys (28 atoms, 18 bands, 142 irreducible k-points): 2 s on 4 vCPUs (AMD EPYC).", "Together these used 74 vCPU-minutes."]}}